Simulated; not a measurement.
{"formula": "VF3·3H2O", "space_group": "R3m", "property": "magnetocrystalline anisotropy and orbital moments", "method": {"name": "r²SCAN with spin–orbit coupling, in the projected form, by second variation", "program": "dft", "known_error": "Our tests hardly cover such a crystal, and so don't give its error. r²SCAN has no unique form for spins that can tilt. On 60 random magnets with small cells, in the DFT code but with older PAW data and coarser k-meshes, the spin–orbit part in its multicollinear form, which we trust less, differed from the projected form's by a median of 21%, and had the other sign for 6. In the projected form, second variation came within 10% of self-consistent runs for 56 of the 58 of those that had both."}, "notes": ["These values belong to the calculated collinear order, which may well not be the real one, and another order would have others.", "In the calculated order, spins are opposed in all of the V–V pairs at 4.91 Å and in none at 6.61 Å. The real crystal's pattern can be another.", "Spin–orbit coupling is added to the collinear state by second variation. In r²SCAN the spin moments within atomic spheres are V ±1.52 μB. This calculation leaves out the U, so its moments and gap differ from the ground state's. Without spin–orbit coupling, and on a rough k-mesh, the gap is about 1.5 eV.", "The anisotropy is for 0 K, and includes the dipolar energy. We haven't tested the orbital moments against measurements.", "The remaining notes are on the crystal's structure and ground state.", "In our tests on oxides, the gap in r²SCAN with a U missed measured ones by 0.5 eV on average, and was about as often too wide as too narrow.", "r²SCAN+U+rVV10 can choose the wrong magnetic order, or give one to a crystal that really has none."], "caution": "Some of these results are doubtful; see the notes after them.", "structure": {"cell": {"a": 7.259, "c": 7.666}, "sites": [["V", "3a", 0, 0, 0], ["O", "9b", 0.1308, 0.8692, 0.1509], ["H", "18c", 0.0618, 0.3476, 0.1691], ["F", "9b", 0.2053, 0.7947, 0.5272]], "relaxed_in": "r²SCAN+U+rVV10 (U = 1 eV on V)", "starting_structure": "a calculated one from the Materials Project"}, "values": {"anisotropy_constant_MJ_per_m3": -0.15, "anisotropy_energy_meV_per_magnetic_atom": -0.11, "easy_plane_at_right_angles_to": "c", "direction_is_clear_of_the_known_error": null, "orbital_moments_μB": {"spins along c": {"V": -0.024}, "spins along a": {"V": -0.033}}}, "ground_state": {"method": "r²SCAN+U+rVV10", "program": "dft", "energy_above_hull_meV_per_atom": 0, "magnetic_order": "antiferromagnetic", "kind_of_order_is_decided_in_this_method": false}, "notes_on_the_results": {"notes": ["These values may be far off, even in sign, since it is an insulator whose V has 2 of one spin's d orbitals, and none of the other's, over 80% full.", "The spins come out lying in the plane at right angles to c. Along c they cost 0.107 meV per magnetic atom more, so K = −0.148 MJ/m³. In our tests on insulators semilocal functionals have missed by as much as this K, so which direction is easiest is in some doubt.", "In meV per magnetic atom, the energy along a less that along c is made of −0.107 from spin–orbit coupling in second variation and +0.000 from the dipolar fields between the atoms (without a sample's shape). Half the change in each element's spin–orbit energy is V −0.099, O −0.001, H +0.000, F −0.008. That splits what two elements cause together equally between them, and would add up to the first part if second order were exact.", "Orbital moments are means over a site's atoms, projected on orthogonalised (Löwdin) atomic orbitals, in second variation, and positive where parallel to the atom's spin.", "The dipolar part is summed over the spin density of the run without spin–orbit coupling. It leaves out each atom's field on itself, taking an atom to be all the points that lie nearest to it. With touching spheres as the atoms, it would be −0.003 meV per magnetic atom, in place of +0.000.", "In its projected form, r²SCAN sees the spin density only along the direction that is being tested, so a tilt of the spins away from that direction has no exchange field.", "The finest k-mesh has 400 points, with a smearing of 0.05 eV. The directions are compared by their free energies at that smearing. The PAW data and the cutoff, of 627 eV, are the defaults of the DFT code.", "The remaining notes are on the crystal's structure and ground state.", "The magnetic order is undecided, since the lowest states are too close to rank with confidence.", "The gap depends on the order: in r²SCAN+U+rVV10 and on the same k-points, another state, with a net moment of 2.0 μB per formula unit, has a gap that is 0.16 eV narrower."]}, "run_times": {"this_property": ["r²SCAN single point (26 atoms, 50 k-points, spin-polarised): 22 s on 4 vCPUs (Intel Xeon).", "NumPy and SciPy, dipolar sum over the spin density: 22 s on 4 vCPUs (Intel Xeon).", "r²SCAN single point with force-theorem magnetic anisotropy, continued from the converged state, 2 runs (26 atoms, 50 k-points, spin-polarised): 62 s and 2.9 min (400-point k-mesh for the non-self-consistent bands) on 4 vCPUs (Intel Xeon).", "Together these used 18 vCPU-minutes."]}}